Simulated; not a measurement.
{"series": "CF2* → CF* + F* on Ru(0001)", "what_changes": "the layer that covers the face", "about": "These values are gathered from the members' own records, and the series may have further members that aren't given here. A pair of members is compared in the methods that have both. The methods disagree on it if two put it in opposite orders, each by more than any stated margin, and it's otherwise too close to tell if one is within that margin. Signs are counted likewise. A percentage is null where the mean size is within the margin. Agreement between methods doesn't show that they're right.", "quantities": [{"quantity": "the top above the reactants, in eV", "methods_and_checks": ["Plane-wave PAW DFT. rev-vdW-DF2 made the structures and vibrations, from starts that learned potentials proposed, and r²SCAN+rVV10, optB88-vdW and RPBE are single points on those structures. optB88-vdW is close kin to rev-vdW-DF2, so their agreement shows little. RPBE has no dispersion, so it binds large fragments too weakly, to the slab and to each other. A star marks what is adsorbed. Energies are electronic, with no zero-point energy unless they say so. PET-MAD ran with D3 dispersion. A covered cell keeps its whole layer, and no barrier to getting through that is counted. Against 15 barriers of small molecules on Ru, Rh, Ir and NiAl, derived from measurements (three are those of functionals that match molecular beams, one of them RPBE), the mean absolute error was 0.41 eV (46% of the mean size) in rev-vdW-DF2, 0.50 (55%) in r²SCAN+rVV10, 0.35 (39%) in optB88-vdW and 0.16 (18%) in RPBE. On average rev-vdW-DF2 put the 7 from the gas 0.56 eV (77%) too low, the 5 splittings on the surface 0.29 eV (31%) too low and the 3 recombinations 0.28 eV (22%) too high. In rev-vdW-DF2, 29 differences between them of over 0.2 eV (0.87 on average) were 58% off, and 86% had the right sign. So rev-vdW-DF2 missed our pass mark (0.2 eV and 25%, with differences under 50% off and 85% right in sign). RPBE met it. Trends between faces are barely tested. No measured case had a halogen, a precursor or a large ligand, or was on Mo or a silicide. That check is of clean faces. Among spectators only two values were checked, water's binding among O on Ru and CO's barrier to burning among O on Rh (with 0.44 of a layer, against the measured 0.5), and the mean absolute error was 0.18 eV (20% of the mean size) in rev-vdW-DF2, 0.33 (37%) in r²SCAN+rVV10, 0.18 (21%) in optB88-vdW and 0.27 (30%) in RPBE. These are too few for a pass."], "members": [{"member": "none", "rev-vdW-DF2": 0.08, "r²SCAN+rVV10": 0.1, "optB88-vdW": 0.07, "RPBE": 0.12}, {"member": "C*, 4 in the cell, or 3.9 a nm²", "note": "Its own record lists doubts.", "rev-vdW-DF2": 0.22, "r²SCAN+rVV10": 0.24, "optB88-vdW": 0.21, "RPBE": 0.28}], "agreement": {"margin": 0.05, "all methods but RPBE": {"on_each_member's_sign": {"agree": 2, "disagree": 0}, "on_each_pair's_order": {"agree": 1, "disagree": 0}}, "all methods": {"on_each_member's_sign": {"agree": 2, "disagree": 0}, "on_each_pair's_order": {"agree": 1, "disagree": 0}}, "r²SCAN+rVV10 against rev-vdW-DF2": {"on_each_member's_sign": {"agree": 2, "disagree": 0}, "on_each_pair's_order": {"agree": 1, "disagree": 0}, "mean_difference": 0.02, "mean_absolute_difference_as_percent_of_the_mean_size": 13.3, "mean_absolute_difference_in_changes_between_members_as_percent_of_their_mean_size": 0.0}, "optB88-vdW against rev-vdW-DF2": {"on_each_member's_sign": {"agree": 2, "disagree": 0}, "on_each_pair's_order": {"agree": 1, "disagree": 0}, "mean_difference": -0.01, "mean_absolute_difference_as_percent_of_the_mean_size": 6.7, "mean_absolute_difference_in_changes_between_members_as_percent_of_their_mean_size": 0.0}, "RPBE against rev-vdW-DF2": {"on_each_member's_sign": {"agree": 2, "disagree": 0}, "on_each_pair's_order": {"agree": 1, "disagree": 0}, "mean_difference": 0.05, "mean_absolute_difference_as_percent_of_the_mean_size": 33.3, "mean_absolute_difference_in_changes_between_members_as_percent_of_their_mean_size": 14.3}}}]}